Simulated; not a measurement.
{"formula": "Cm2PoO2", "space_group": "I4/mmm", "property": "relaxed structure and formation energy", "method": {"name": "r²SCAN", "program": "dft", "known_error": "On compounds of Pa to Cm in our tests, with or without rVV10, it missed over 50 measured formation enthalpies by 0.07 to 0.08 eV per atom and 147 volumes by 2.2% on average."}, "notes": ["DFT took every step of the relaxation. No distortion of lower symmetry was looked for, except any that an order of spins or orbitals brings, so the crystal may be unstable against one.", "The values with spin–orbit coupling rest on a further run, with no atom moved and the spins started along c. All the others leave it out. With Pa to Cm we haven't tested the coupling's effect on the formation energy against measurement, and it can differ much between functionals and between programs.", "The hull is built from a list of measured and predicted phases of these elements, in the same method. Most of those were relaxed by a learned potential and then loosely by DFT, which in a few left the potential's cell as it was.", "In our tests the cohesive energies of Th to Cm missed by up to 1 eV per atom.", "Without spin–orbit coupling, which lowers free atoms of Tl, Pb, Bi and Po, the cohesive energy is too high.", "The density takes Po's mass number as 209.", "The density takes Cm's mass number as 247.", "Rough estimates, from structures that learned potentials relaxed, put some other structures of this formula higher, and DFT didn't calculate them.", "Nearly all the compounds of Cm and Po from which the hull is built are copies of like elements' compounds, so a missing competing phase is likelier than usual.", "Its gap is called direct or indirect in the zone of the magnetic cell, which is twice as large as the crystal's primitive cell and folds its bands.", "Its two gaps alone don't show whether spin–orbit coupling has inverted the bands.", "Without spin–orbit coupling, the gap in r²SCAN of a compound of Pb, Bi or Po can be far wider than the real one, as it is in PbTe and Bi₂Te₃.", "With spin–orbit coupling a gap in r²SCAN is usually too narrow, unless the bands are inverted, so it needn't be nearer the real one than the gap without.", "r²SCAN can choose the wrong magnetic order, or give one to a crystal that really has none."], "caution": "Some of these results are doubtful; see the notes after them.", "values": {"formation_energy_eV_per_atom": -2.95, "energy_above_hull_meV_per_atom": 0, "cohesive_energy_eV_per_atom": 6.03, "band_gap_eV": 1.15, "gap_is_direct": false, "least_direct_gap_eV": 1.65, "density_g_per_cm3": 11.53, "volume_Å3_per_atom": 21.17, "magnetic_order": "antiferromagnetic", "kind_of_order_is_decided_in_this_method": true, "net_moment_μB_per_formula_unit": 0.0, "formation_energy_with_spin_orbit_eV_per_atom": -2.882, "band_gap_with_spin_orbit_eV": 0.69, "dimensions_of_bonding": 3, "is_polar": false, "nearest_neighbours_Å": {"Cm–O": 2.33, "Cm–Po": 3.54}, "neighbours": {"Cm": "4 O at 2.33 Å and 4 Po at 3.54 Å", "Po": "8 Cm at 3.54 Å", "O": "4 Cm at 2.33 Å"}, "shortest_distances_of_other_pairs_Å": {"Cm–Cm": 3.67}, "lowest_mixture_of_other_formulas": [{"formula": "Cm2O3", "space_group": "Ia-3", "share_of_atoms": 0.5, "formation_energy_eV_per_atom": -3.499, "structure_is_by_analogy": true}, {"formula": "Cm2Po2O", "space_group": "Pnma", "share_of_atoms": 0.5, "formation_energy_eV_per_atom": -2.033, "structure_is_by_analogy": true}], "energy_above_that_mixture_meV_per_atom": -183}, "structure": {"cell": {"a": 4.045, "c": 12.941}, "sites": [["Cm", "4e", 0, 0, 0.3388], ["Po", "2a", 0, 0, 0], ["O", "4d", 0, 0.5, 0.25]], "relaxed_in": "r²SCAN", "before_relaxation": {"source": "a guess, made by putting other elements into another crystal's structure, with its cell estimated from like compounds, by learned potentials and a fit to DFT's volumes", "space_group": "I4/mmm", "cell": {"a": 4.015, "c": 13.075}, "sites": [["Cm", "4e", 0, 0, 0.3309], ["Po", "2a", 0, 0, 0], ["O", "4d", 0, 0.5, 0.25]]}}, "notes_on_the_results": {"notes": ["Through its 4 O, Cm shares edges with 4 Cm, and corners with 4 Cm (Cm–O–Cm 121°). That count leaves out Po.", "The formation energy is relative to antiferromagnetic distorted double hcp Cm, simple cubic Po and O₂ molecules.", "The relaxed crystal is itself among the listed phases, one built by analogy with a form of PbSm₂O₂.", "Polonium and curium have no stable isotopes, so this crystal is radioactive.", "In rougher runs, whose k-points may differ, another magnetic order lies only 2.8 meV per Cm above the one that is given, and has a gap in r²SCAN that is about 0.4 eV wider."]}, "run_times": {"relaxation_and_ground_state": ["r²SCAN single point, 12 runs (spin-polarised): from 12 s (5 atoms, 100 k-points) to 30 s (10 atoms, 243 k-points) on 4 vCPUs (Intel Xeon), summing to 3.7 min.", "r²SCAN relaxation, 2 runs (spin-polarised): 53 s (10 atoms, 50 k-points, 5 steps) and 2.3 min (5 atoms, 200 k-points, 12 steps) on 4 vCPUs (Intel Xeon).", "r²SCAN single point with band energies (10 atoms, 243 k-points, bands at 42 k-points, spin-polarised): 27 s on 16 vCPUs (Intel Xeon).", "r²SCAN single point with band energies, 2 runs (10 atoms, spin-polarised): 19 s (32 k-points, bands at 9 k-points) and 51 s (243 k-points, bands at 10 k-points) on 4 vCPUs (Intel Xeon).", "r²SCAN+SOC single point with band energies (10 atoms, 32 k-points, bands at 9 k-points): 2.5 min on 4 vCPUs (Intel Xeon).", "r²SCAN+SOC single point with band energies (10 atoms, 32 k-points, with a search for the band edges over many further k-points): 4.1 min on 16 vCPUs (Intel Xeon).", "Together these used 1.9 vCPU-hours."]}}